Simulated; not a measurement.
{"formula": "LaOI", "space_group": "P4/nmm", "property": "refractive index and optical absorption", "method": {"name": "r²SCAN with spin–orbit coupling, by independent particles, with the shift that would give HSE06's gap without the coupling, and without excitons, local fields or phonons", "program": "dft", "known_error": "In our tests it missed 15 measured gaps of compounds of Tl, Pb or Bi by 0.4 eV on average, mostly too low, and eight refractive indices were 4% too high."}, "notes": ["Each transition is smeared by 0.1 eV, which limits how well an onset is placed.", "Local fields would lower the index and the absorption most for light polarised perpendicular to its layers. In our tests on four layered semiconductors, that index less the one within the layers was 0.2 to 0.6 too high, so a large birefringence may be half the real one, and a small one many times too small or of the wrong sign. r²SCAN misplaces the f levels of La, so the transitions from or to them are unreliable.", "The remaining notes are on the crystal's structure and ground state.", "The gap in r²SCAN+rVV10 is typically 20 to 30% too narrow, by our tests.", "With spin–orbit coupling a gap in r²SCAN+rVV10 is usually too narrow, so it needn't be nearer the real one than the gap without."], "structure": {"origin_choice": 2, "cell": {"a": 4.153, "c": 9.135}, "sites": [["La", "2c", 0.25, 0.25, 0.1297], ["O", "2a", 0.75, 0.25, 0], ["I", "2c", 0.25, 0.25, 0.666]], "relaxed_in": "r²SCAN+rVV10", "starting_structure": "a measured one from the Crystallography Open Database"}, "values": {"refractive_index_at_long_wavelengths": 2.1, "electronic_permittivity": 4.4, "refractive_index_at_589_nm": 2.16, "refractive_index_at_589_nm_by_polarisation": {"across c": 2.19, "along c": 2.1}, "birefringence_at_long_wavelengths": 0.08, "birefringence_at_589_nm": 0.087, "abbe_number": 27, "onset_of_direct_absorption_at_1_per_μm_eV": 4.67, "onset_above_band_gap_eV": 0.39, "onset_of_direct_absorption_at_10_per_μm_eV": 5.19, "direct_absorption_at_589_nm_per_μm": 0, "efficiency_of_an_ideal_solar_cell_0.5_μm_thick_by_direct_absorption_percent": 0.0}, "measured": ["The measured optical gap is 4.82 eV, at an unstated temperature, by diffuse reflectance, on a powder, taken here to be of the form with space group P4/nmm (Park and co-authors).", "A measured optical gap includes the effect of vibrations, which usually narrow it, by as much as 1 eV in the widest gaps. The exciton's binding lowers it too, and only some calculations include that. It can lie above a calculated one where the gap is indirect or forbidden, or where it is read from a Tauc plot, which depends on the kind of transition that is assumed."], "ground_state": {"method": "r²SCAN+rVV10", "program": "dft", "energy_above_hull_meV_per_atom": 0, "magnetic_order": "none"}, "notes_on_the_results": {"notes": ["Every transition is moved up by 0.84 eV, which without the coupling would make the least direct gap 4.59 eV, as in HSE06. The coupling narrows r²SCAN's least direct gap by 0.31 eV, to 3.44 eV, which the shift makes 4.28 eV. It narrows r²SCAN's band gap by 0.31 eV, and the same change turns the 4.59 eV in HSE06 into 4.28 eV.", "Direct absorption that is under 1 per μm, but can still matter in a thick piece, begins at the least direct gap of 4.28 eV.", "Some polarisation reaches 1 per μm at 4.54 eV, and at 5.09 eV all of them do, a spread of 0.55 eV. By axis, it is first reached at 4.54 eV across c and 5.09 eV along c.", "Up to 11 eV, the mean ε₂, smoothed, has peaks of 5.6 at 6.0 eV, 7.7 at 7.8 eV, 6.8 at 8.5 eV and 5.7 at 10.2 eV.", "Without the coupling, by the same functional and shift, absorption would reach 1 per μm at 4.84 eV, which is 0.25 eV above its band gap of 4.59 eV; the spread between polarisations would be 0.57 eV; the index at 589 nm would be 2.15; the Abbe number would be 27.2; a film's efficiency would be 0.0%.", "The onsets share the error of HSE06's gap. In our tests on crystals other than halides to which it gave 4 to 6 eV, HSE06 missed 14 measured band gaps by 0.4 eV on average, nearly always too narrow, and 28 edges of absorption by as much, either way."]}, "run_times": {"this_property": ["r²SCAN single point, 2 runs (6 atoms): 5 s (64 k-points) and 7 s (256 k-points) on 4 vCPUs (AMD EPYC).", "r²SCAN single point with band energies, 2 runs (6 atoms, 64 k-points): 4 s (bands at 3 k-points) and 8 s (bands at 55 k-points) on 4 vCPUs (AMD EPYC).", "HSE06 single point with band energies (6 atoms, 36 k-points, bands at 3 k-points): 13 s on 16 vCPUs (AMD EPYC).", "r²SCAN+SOC single point with band energies (6 atoms, 64 k-points, with a search for the band edges over many further k-points): 10 s on 16 vCPUs (AMD EPYC).", "r²SCAN+SOC single point with independent-particle optics (6 atoms, 128 k-points, 16,000-point k-mesh for the optics, 106 empty bands): 14 min on 32 vCPUs (AMD EPYC).", "r²SCAN single point with independent-particle optics (6 atoms, 128 k-points, 16,000-point k-mesh for the optics, 53 empty bands): 1.9 min on 16 vCPUs (AMD EPYC).", "r²SCAN single point with independent-particle optics (6 atoms, 100 k-points, 53 empty bands): 90 s on 4 vCPUs (AMD EPYC).", "Together these used 8.4 vCPU-hours."]}}